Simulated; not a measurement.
{"formula": "CsGeP", "space_group": "P6_3mc", "property": "refractive index and optical absorption", "method": {"name": "r²SCAN+rVV10 by independent particles, moved to HSE06's gap, without excitons, local fields, phonons or spin–orbit coupling", "program": "dft", "known_error": "In our tests on 54 crystals with direct gaps over 1.2 eV, it missed the refractive index measured below the gap by 3% on average, while Abbe numbers were about a quarter too high, and absorption near the edge was often only half the measured."}, "caution": "Some of these results are doubtful; see the notes after them.", "structure": {"cell": {"a": 3.831, "c": 13.389}, "sites": [["Cs", "2b", "1/3", "2/3", 0], ["Ge", "2a", 0, 0, 0.22], ["P", "2b", "1/3", "2/3", 0.3025]], "relaxed_in": "r²SCAN+rVV10", "starting_structure": "a guess, made by putting other elements into a structure that a learned potential had relaxed, and scaling its cell"}, "values": {"refractive_index_at_long_wavelengths": 3.01, "electronic_permittivity": 9.09, "refractive_index_at_589_nm": 3.53, "refractive_index_at_589_nm_by_polarisation": {"across c": 3.7, "along c": 3.17}, "birefringence_at_long_wavelengths": 0.209, "birefringence_at_589_nm": 0.533, "abbe_number": null, "onset_of_direct_absorption_at_1_per_μm_eV": 1.16, "onset_above_band_gap_eV": 0.39, "onset_of_direct_absorption_at_10_per_μm_eV": 2.25, "direct_absorption_at_589_nm_per_μm": 7.4, "efficiency_of_an_ideal_solar_cell_0.5_μm_thick_by_direct_absorption_percent": 17.8}, "ground_state": {"method": "r²SCAN+rVV10", "program": "dft", "energy_above_hull_meV_per_atom": 109, "magnetic_order": "none"}, "notes_on_the_results": {"notes": ["Every transition is moved up by 0.24 eV, which makes the least direct gap 0.99 eV, as in HSE06. The band gap in HSE06 is 0.77 eV, and without phonons nothing is absorbed between the two.", "The transition across r²SCAN+rVV10's least direct gap, at Γ, is weak: its Kane energy 2|p|²/m is 0.97 eV, as a mean over polarisations (0.00 across c and 2.9 along c). The first transition at that point whose mean Kane energy is 1 eV or more lies 1.59 eV higher.", "Some polarisation reaches 1 per μm at 1.01 eV, and at 1.73 eV all of them do, a spread of 0.72 eV. By axis, it is first reached at 1.73 eV across c and 1.01 eV along c.", "Up to 8 eV, the mean ε₂, smoothed by 0.1 eV, has peaks of 17 at 3.9 eV and 15 at 4.6 eV.", "Light of 589 nm lies above the direct gap, so the index there is the real part of a complex one, which we haven't tested and which can change fast with the wavelength. The mean index rises by 0.1214 from 656 to 486 nm, for an Abbe number of 20.9, which doesn't count, since the crystal absorbs at or near those wavelengths.", "Sunlight (AM1.5G) offers 56.6 mA/cm² above the band gap of 0.77 eV, of which a film 500 nm thick on a mirror, with no reflection at its front, absorbs 40.4 by direct transitions. With only the radiative loss of a perfect absorber with that gap, a film's efficiency would be 17.8%.", "The onsets share the error of HSE06's gap. In our tests on 27 semiconductors to which it gave under 1 eV, HSE06 missed the measured gap by 0.2 eV on average.", "The remaining notes are on the crystal's structure and ground state.", "In r²SCAN+rVV10, a gap as narrow as this crystal's is often half the real one, or less."]}, "run_times": {"this_property": ["HSE06 single point with band energies (6 atoms, 98 k-points, bands at 3 k-points): 12 s on 16 vCPUs (AMD EPYC).", "r²SCAN+rVV10 single point with independent-particle optics (6 atoms, 243 k-points, 59 bands, k·p interpolation between the k-points): 30 s on 4 vCPUs (Intel Xeon).", "r²SCAN+rVV10 single point with independent-particle optics (6 atoms, 243 k-points, 1 k-point for the optics, 10 empty bands): 18 s on 4 vCPUs (Intel Xeon).", "Together these used 6.4 vCPU-minutes."]}}